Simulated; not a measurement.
{"formula": "CaMgPt", "space_group": "Pnma", "property": "electric field gradients and quadrupole couplings", "method": {"name": "r²SCAN", "program": "dft", "known_error": "These runs use's own PAW data, which differ from the ground state's."}, "notes": ["The gradients are for atoms at rest. Vzz is the tensor's principal value of largest size. A coupling is the size of eQVzz/h, for the isotope's tabulated quadrupole moment Q (Stone, IAEA, INDC(NDS)-0833, 2021).", "Spin–orbit coupling is left out, which can move the gradients at and beside Pt. In our tests it moved some heavy elements' by next to nothing, and Bi's in Bi₂Se₃ by over half.", "We haven't compared a gradient at Pt with measurement, so the known error doesn't cover it."], "caution": "Some of these results are doubtful; see the notes after them.", "structure": {"cell": {"a": 7.278, "b": 4.26, "c": 8.371}, "sites": [["Ca", "4c", 0.0303, 0.25, 0.175], ["Mg", "4c", 0.1393, 0.25, 0.5629], ["Pt", "4c", 0.2709, 0.25, 0.8761]], "relaxed_in": "r²SCAN", "starting_structure": "a calculated one from the Materials Cloud three-dimensional crystals database, as copied in the data set Massive Atomic Diversity"}, "values": {"sites": {"Ca": {"Vzz_1e21_V_per_m2": 1.47, "asymmetry": 0.19, "isotope": "43Ca", "quadrupole_coupling_size_MHz": 1.45, "highest_NQR_line_MHz": 0.31}, "Mg": {"Vzz_1e21_V_per_m2": -0.38, "asymmetry": 0.14, "isotope": "25Mg", "quadrupole_coupling_size_MHz": 1.81, "highest_NQR_line_MHz": 0.541}, "Pt": {"Vzz_1e21_V_per_m2": -10.6, "asymmetry": 0.54, "Vzz_axis": "towards a neighbouring Mg"}}}, "ground_state": {"method": "r²SCAN", "program": "dft", "energy_above_hull_meV_per_atom": 0, "magnetic_order": "none"}, "notes_on_the_results": {"notes": ["By Löwdin's projections in the DFT code, Pt's d orbitals hold 9.39 electrons, and dxy + dx²−y² − (dxz + dyz)/2 − dz² is −0.01, with z along the axis of Vzz. These counts move charge from anions to cations, so they compare only between sites with like neighbours, and to about 0.03 electron. A positive imbalance makes Vzz more positive, but uneven p orbitals, which aren't counted, often outweigh it.", "The gradient at Pt is what is left of large parts that cancel.", "At Ca and Mg, a coarser mesh of k-points may change the gradient by up to a quarter, or by 0.04 × 10²¹ V/m² where it is small."]}, "run_times": {"this_property": ["r²SCAN single point with electric field gradients (12 atoms, 720 k-points): 2.7 min on 4 vCPUs (Intel Xeon).", "r²SCAN single point with electric field gradients on a coarser k-mesh as a check (12 atoms, 360 k-points): 28 s on 4 vCPUs (Intel Xeon).", "r²SCAN single point (12 atoms, 360 k-points): 13 s on 16 vCPUs (AMD EPYC).", "Together these used 16 vCPU-minutes."]}}